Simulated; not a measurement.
{"formula": "V2Ni3Si", "space_group": "R-3m", "property": "magnetocrystalline anisotropy and orbital moments", "method": {"name": "r²SCAN with spin–orbit coupling, in the projected form, by second variation, summed by tetrahedra", "program": "dft", "known_error": "On 20 ferromagnetic metals in our tests, given their measured structures and orders, it had the measured easy direction for 16 and the anisotropy constant within a factor of two for 10, but another order can reverse its sign. r²SCAN has no unique form for spins that can tilt. On 60 random magnets with small cells, in the DFT code but with smearing, older PAW data and coarser k-meshes, the spin–orbit part in its multicollinear form, which we trust less, differed from the projected form's by a median of 21%, and had the other sign for 6. In the projected form, second variation came within 10% of self-consistent runs for 56 of the 58 of those that had both."}, "notes": ["The anisotropy is for 0 K, and includes the dipolar energy. We haven't tested the orbital moments against measurements.", "The remaining notes are on the crystal's structure and ground state.", "r²SCAN can give a metal moments that are too large, or that the real one lacks, and can choose the wrong order.", "r²SCAN's large moments on V made several metals' volumes over 5% too large in our tests."], "structure": {"cell": {"a": 4.692, "c": 11.091}, "sites": [["V", "6c", 0, 0, 0.3772], ["Ni", "9d", 0.5, 0, 0.5], ["Si", "3a", 0, 0, 0]], "relaxed_in": "r²SCAN", "starting_structure": "a calculated one from the Alexandria database"}, "values": {"anisotropy_constant_MJ_per_m3": 0.17, "anisotropy_energy_meV_per_magnetic_atom": 0.037, "easy_axis": "c", "direction_is_clear_of_the_k_point_error": true, "orbital_moments_μB": {"spins along c": {"V": -0.008, "Ni": 0.006}, "spins along a": {"V": -0.005, "Ni": 0.006}}}, "ground_state": {"method": "r²SCAN", "program": "dft", "energy_above_hull_meV_per_atom": 0, "magnetic_order": "antiferromagnetic"}, "notes_on_the_results": {"notes": ["In the calculated order, spins are parallel out to 2.72 Å, and opposed in all of the V–V pairs at 2.88 Å. The real crystal's pattern can be another.", "Spin–orbit coupling is added to the collinear state by second variation. In r²SCAN the spin moments within atomic spheres are V ±1.60, Ni ±0.17 μB.", "The easy axis is c. Spins at right angles to it, along a, cost 0.0374 meV per magnetic atom more, so K = 0.170 MJ/m³, to within about 0.080 from the k-points and how they are summed.", "In meV per magnetic atom, the energy along a less that along c is made of +0.064 from spin–orbit coupling in second variation with smearing, −0.035 from removing the smearing and +0.008 from the dipolar fields between the atoms (without a sample's shape). Half the change in each element's spin–orbit energy is V +0.021, Ni +0.043, Si −0.001. That splits what two elements cause together equally between them, and would add up to the first part if second order were exact. The shares leave out what removing the smearing adds, so they are at best a rough guide to which element causes the anisotropy.", "Orbital moments are means over a site's atoms, projected on orthogonalised (Löwdin) atomic orbitals, in second variation, and positive where parallel to the atom's spin.", "The dipolar part is summed over the spin density of the run without spin–orbit coupling. It leaves out each atom's field on itself, taking an atom to be all the points that lie nearest to it. With touching spheres as the atoms, it would be +0.0085 meV per magnetic atom, in place of +0.0080.", "In its projected form, r²SCAN sees the spin density only along the direction that is being tested, so a tilt of the spins away from that direction has no exchange field.", "The finest k-mesh has 6,912 points. The directions' energies are summed on it by tetrahedra, which have no smearing but converge more slowly with the k-mesh. The density, the spin and orbital moments and the elements' shares have a Gaussian smearing of 0.1 eV. The PAW data and the cutoff, of 528 eV, are the defaults of the DFT code."]}, "run_times": {"this_property": ["r²SCAN single point (12 atoms, 256 k-points, spin-polarised): 19 s on 4 vCPUs (Intel Xeon).", "NumPy and SciPy, dipolar sum over the spin density: 5 s on 4 vCPUs (Intel Xeon).", "r²SCAN single point with force-theorem magnetic anisotropy, continued from the converged state, 2 runs (12 atoms, 256 k-points, spin-polarised): 4.6 min (2,048-point k-mesh for the non-self-consistent bands) and 9.6 min (6,912-point k-mesh for the non-self-consistent bands) on 4 vCPUs (Intel Xeon).", "Together these used 58 vCPU-minutes."]}}